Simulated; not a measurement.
{"formula": "KRa2Cr2F11", "space_group": "I4/mmm", "property": "magnetic ground state among collinear orders", "method": {"name": "r²SCAN+U (U = 1 eV on Cr)", "program": "dft", "known_error": "On oxides and halides with a U in our tests, it told rightly whether a magnet has a net moment or is an antiferromagnet in 158 of 184, missed measured ordered moments by 0.3 μB on average, and gave an order to 10 of 11 that really have none."}, "notes": ["The moments are spins alone, and a site's is that within a sphere whose radius is about 0.4 of its atom's shortest bond.", "The values with spin–orbit coupling rest on a further run, with no atom moved and the spins started along c. All the others leave it out.", "Nearly all the compounds of Ra from which the hull is built are copies of like elements' compounds, so a missing competing phase is likelier than usual.", "In our tests on five chlorides and bromides, the gap in r²SCAN with a U was up to 1.5 eV too narrow. We have tested no fluoride, whose gap may be several eV too narrow."], "caution": "Some of these results are doubtful; see the notes after them.", "structure": {"cell": {"a": 5.998, "c": 15.449}, "sites": [["K", "2a", 0, 0, 0], ["Ra", "4d", 0, 0.5, 0.25], ["Cr", "4e", 0, 0, 0.3781], ["F", "2b", 0, 0, 0.5], ["F", "4e", 0, 0, 0.254], ["F", "16m", 0.2255, 0.2255, 0.3716]], "relaxed_in": "r²SCAN+U (U = 1 eV on Cr)", "starting_structure": "a guess, made by putting other elements into a structure that a learned potential had relaxed, and scaling its cell"}, "values": {"magnetic_order": "antiferromagnetic", "kind_of_order_is_decided_in_this_method": true, "net_moment_μB_per_formula_unit": 0.0, "site_moments_μB": {"Cr": [2.37, -2.37]}, "with_spin_orbit": {"sizes_of_spin_moments_μB": {"Cr": 2.37}}, "without_it_on_the_same_k_points": {"sizes_of_spin_moments_μB": {"Cr": 2.37}}, "list_of_orders": [{"order": "spins opposed in all of the Cr–Cr pairs at 3.78 Å, half at 5.80 Å and all at 6.00 Å", "energy_meV_per_magnetic_atom": -12.4}, {"order": "the ground state's order (spins opposed in all of the Cr–Cr pairs at 3.78 Å, all at 5.80 Å and none at 6.00 Å)", "energy_meV_per_magnetic_atom": -12.3}, {"order": "spins opposed in all of the Cr–Cr pairs at 3.78 Å, none at 5.80 Å and none at 6.00 Å", "energy_meV_per_magnetic_atom": -12.3}, {"order": "spins opposed in all of the Cr–Cr pairs at 3.78 Å, half at 5.80 Å and half at 6.00 Å", "energy_meV_per_magnetic_atom": -12.3}, {"order": "parallel spins", "energy_meV_per_magnetic_atom": 0}]}, "ground_state": {"method": "r²SCAN+U", "program": "dft", "energy_above_hull_meV_per_atom": 19}, "notes_on_the_results": {"notes": ["By their coarse meshes of k-points, the list's energies can be several meV off.", "Spins are opposed in all of the Cr–Cr pairs at 3.77 Å. The spins form alternating (001) layers, 3.8 to 4.0 Å apart. The pairs that F bridges at over 140° are Cr–F–Cr at 3.77 Å (180°), all opposed.", "This is the lowest state found from nine collinear starts. The list's distances and energies, per Cr, are from rougher runs with fewer k-points, on the structure relaxed from parallel spins. With the two compared states relaxed and with the full k-points, this state lies 12.6 meV per Cr below parallel spins. The list leaves out further states, from −0.3 up."]}}